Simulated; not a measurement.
{"material": "amorphous Al₃₄Ba₃₀La₂₈Si₈ oxide", "nominal_atomic_percent": {"Al": 14.23, "Ba": 12.55, "La": 11.72, "O": 58.16, "Si": 3.35}, "how_its_cells_were_made": "The learned potential PET-MAD-S 1.6 cooled 6 melts of about 100 atoms (starting temperature 3900 to 4300 K) at 85 to 95 K/ps, with its pressure corrected to DFT's, to 45% of their starting temperature, and then to 300 K in a few ps. VASP, in r²SCAN+rVV10 without spin, then relaxed each glass's atoms and volume at 0 K. Springs kept the hot anions from pairing. So fast a quench leaves more disorder than a real glass has, and the composition may really crystallise or unmix.", "cell": "Number 3 of 6. One cell's values scatter about the glass's.", "atoms_in_the_cell": {"Al": 15, "Ba": 13, "La": 11, "O": 58, "Si": 3}, "structure": {"method": "A learned potential's quench, last relaxed in r²SCAN+rVV10 by our DFT code.", "cubic_cell_side_angstrom": 11.8, "positions_angstrom": {"Al": [[10.14, 9.57, 7.3], [10.9, 11.43, 9.45], [2.57, 2.57, 1.75], [5.03, 11.62, 7.57], [9.9, 2.65, 8.01], [10.28, 9.6, 4.3], [6.07, 5.56, 4.9], [7.66, 7.78, 3.8], [6.27, 6.59, 1.6], [11.01, 3.33, 1.53], [3.09, 10.96, 1.5], [9.04, 7.39, 9.36], [0.15, 10.71, 0.27], [11.46, 5.37, 9.45], [0.88, 5.45, 0.6]], "Ba": [[4.75, 1.06, 11.01], [8.18, 4.07, 10.62], [3.05, 6.05, 7.58], [9.23, 5.49, 6.53], [0.91, 8.16, 9.85], [0.87, 2.99, 5.86], [5.45, 8.73, 10.43], [1.61, 10.9, 7.0], [5.75, 3.09, 7.14], [6.99, 9.27, 6.61], [8.59, 0.98, 5.07], [3.99, 0.87, 4.4], [6.28, 3.31, 2.29]], "La": [[8.86, 0.87, 1.06], [0.66, 7.4, 5.13], [7.81, 0.47, 8.92], [3.97, 8.67, 4.88], [2.82, 7.9, 1.25], [0.27, 0.73, 3.14], [4.03, 4.93, 11.17], [0.37, 2.38, 10.48], [3.23, 5.17, 3.72], [6.18, 10.14, 2.09], [10.32, 7.37, 1.41]], "O": [[3.29, 7.15, 10.71], [2.21, 8.36, 6.41], [5.65, 7.55, 8.13], [2.52, 2.93, 3.46], [4.54, 6.37, 5.39], [8.17, 2.72, 8.33], [11.21, 5.09, 1.58], [6.26, 5.3, 0.38], [6.67, 5.44, 6.82], [2.44, 7.48, 3.53], [8.7, 8.96, 4.55], [9.36, 8.05, 7.78], [10.28, 6.49, 10.2], [2.51, 5.42, 1.29], [3.81, 10.31, 2.99], [4.26, 10.63, 6.37], [5.4, 5.04, 9.11], [6.19, 8.76, 4.01], [8.92, 10.83, 7.26], [11.07, 8.4, 3.25], [4.07, 3.04, 0.96], [2.61, 0.79, 1.78], [1.65, 10.08, 0.93], [9.41, 11.12, 10.39], [7.7, 6.31, 4.7], [0.77, 4.83, 10.74], [10.1, 2.89, 6.31], [11.33, 10.05, 8.51], [0.46, 6.25, 8.19], [1.6, 0.52, 5.02], [10.13, 2.81, 0.08], [1.33, 1.69, 8.27], [2.98, 2.86, 9.95], [0.64, 7.21, 0.49], [6.39, 0.6, 6.77], [8.26, 10.24, 0.75], [0.92, 2.86, 1.1], [7.02, 0.58, 2.61], [3.93, 1.05, 8.25], [11.12, 9.37, 5.86], [7.79, 6.2, 9.02], [5.8, 10.94, 9.0], [10.31, 11.3, 3.98], [3.12, 3.37, 7.28], [5.79, 3.77, 4.72], [10.72, 9.36, 11.71], [7.86, 7.35, 2.08], [0.44, 11.58, 10.56], [5.63, 5.78, 3.03], [5.27, 7.96, 1.14], [10.34, 2.38, 2.83], [4.43, 10.67, 0.4], [7.31, 1.55, 11.12], [1.54, 5.34, 5.28], [10.42, 1.19, 8.85], [10.69, 3.88, 8.97], [8.44, 8.6, 10.5], [11.04, 0.0, 1.21]], "Si": [[9.17, 9.8, 11.31], [2.83, 2.28, 8.43], [6.32, 6.09, 8.27]]}}, "density": {"method": "The volume that VASP's r²SCAN+rVV10 gave after the learned potential's quench.", "known_error": "It was 4% from the measured density (root mean square) in 45 oxide glasses and dense films.", "g_per_cm3": 4.78}, "thermal_conductivity": {"method": "Calculated by the harmonic theory of Allen and Feldman, in r²SCAN+rVV10 without spin, by our plane-wave PAW DFT code. That relaxed the cell's atoms again at its volume, to 0.003 eV/Å, and found its force constants by perturbation theory, at 500 eV and Γ. They were interpolated to 4×4×4 wavevectors, with the long-ranged forces of the Born charges. A mode's diffusivity sums its couplings to the others by the heat flux, and we gave that sum's delta function a Gaussian's standard deviation of 0.97 meV, which is four spacings of the lower half of the modes. The modes have Bose–Einstein statistics, and the structure is frozen at every temperature. Anharmonicity, the long free paths of sound waves, any electrons' heat and a film's interfaces are left out.", "known_error": "It usually reads low, and it failed its check on films. For about 55 bulk oxide glasses at room temperature, it gave a median 0.8 of the measured value, and 0.65 to 1.1 for eight in ten. About a quarter of those were measured as diffusivities, which we multiplied by our own heat capacities. For 19 oxide and nitride films the median was 0.8 too, but that range was 0.5 to 1.6, and it predicted the changes between one laboratory's films no better than assuming none. In–Zn and In–Ga–Zn oxides read 0.45 to 0.75, and no oxide of Hf or Zr could be checked. Other temperatures are nearly unchecked, and the cold values can be much lower still, as Si₃N₄'s was at 100 K.", "at_300_k_w_per_m_k": 0.575, "along_x_y_and_z_at_300_k_w_per_m_k": [0.545, 0.616, 0.565], "by_temperature_w_per_m_k": {"100 K": 0.33, "150 K": 0.431, "200 K": 0.498, "250 K": 0.544, "300 K": 0.575, "400 K": 0.614, "500 K": 0.635, "600 K": 0.648}}, "dielectric_response": {"method": "Perturbation theory in r²SCAN+rVV10 by our DFT code, on a shifted 2×2×2 mesh, with the ions' part from the harmonic modes at Γ. One soft mode can dominate that part in a cell.", "known_error": "These weren't themselves checked against measurements. In 356 oxide cells both constants were a median 2% above those of a method in VASP, whose static constant erred by about 25% against measured oxides. That one was 1.6 to 1.8 times too high for five of nine films with much La or Zr, and only 0.4 to 0.6 of the four highest measured constants, those of Nb₂O₅, SrTa₂O₆, LaLuO₃ and a bismuth borate.", "electronic_dielectric_constant": 3.3, "static_dielectric_constant": 13.5, "mean_born_charges_e": {"Al": 2.56, "Ba": 2.63, "La": 3.84, "O": -2.14, "Si": 3.03}}, "run_times": ["r²SCAN+rVV10 relaxation, perturbation theory with a field and Allen–Feldman sums in our DFT code (100 atoms): 657 s on 16 vCPUs (AMD EPYC)."]}